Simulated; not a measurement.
{"material": "amorphous SiO₂/largely crystalline HfO₂ with an oxide layer of 50% Al and 50% In", "family": "dipole layers between amorphous silica and largely crystalline hafnia", "design": {"dopant": "Al", "codopant": "In", "share": 50}, "added_cations_1e14_per_cm2": {"Al": 3.63, "In": 3.63}, "method": "Learned potentials made this structure. NEP89 quenched the two films, and PET-MAD relaxed them, and then, with every mass set to 25 u, melted the middle of the stack at 5000 K, held it at 3200 K for 4.5 ps, cooled it to 1400 K in 9 ps and then to 100 K, and relaxed it. r²SCAN at 500 eV (PAW, Γ point, dipole correction) then relaxed it for up to 12 steps, towards 0.12 eV/Å. Atoms tagged 0 stayed where the potentials put them, and those tagged 2 moved as one body. The undoped stacks' and crystalline oxides' values were calculated beforehand in the DFT code, with the same PAW files. A threshold shift is the vacuum step of a blank, which is the same stack with a layer of HfO₂, less this stack's.", "check_against_measurements": "This method missed its check: for six elements, differences between mean shifts were 0.32 V off, where 0.25 was allowed and predicting no change gives 0.44. That supports a large change's direction, and not its size. The other quantities are unchecked. Measured with Al alone, in other stacks: +40 mV for each 10¹⁴/cm² (Suarez-Segovia et al., IEEE Electron Device Letters), and +0.12 V for 0.56 nm of its oxide (Zheng et al., IEEE Transactions on Electron Devices, 2022). No measured shift was compared for In.", "limits": "There is no silicon channel, gate metal or fixed charge, and the layer was put at the interface by hand. The potentials have no explicit long-range electrostatics. PET-MAD's energies favour large dipoles more than r²SCAN's do, so it probably exaggerates differences between layers. The slab's free faces can set its gap. The melt's height is fixed by an assumed volume for each oxide, which the added thickness mostly repeats.", "note": "This is one small glass. Its step scatters from glass to glass by 0.6 to 1.2 V, depending on the layer, so only the mean of many is a prediction. A state's shares are as the DFT code divides it among the atoms, and another division would give other shares.", "zero_of_the_shifts": "The blank only adds HfO₂ to HfO₂, which should shift nothing, yet its vacuum step lies 0.26 ± 0.05 V from that of the stack with no layer, for an unknown cause. So the zero of these shifts is unsure by about that much, and those from the blank were mostly more negative than the measured ones.", "threshold_shift_of_all_cells_V": {"mean": 0.037, "standard_error": 0.075, "cells": 128, "mean_from_the_stack_with_no_layer": 0.302}, "r2SCAN": {"vacuum_step_hafnia_less_silica_eV": -0.883, "slab_gap_eV": 3.019, "highest_filled_state_shares": {"Si": 0.0, "O": 0.94, "Hf": 0.06, "Al": 0.0, "In": 0.0}, "lowest_empty_state_shares": {"Si": 0.04, "O": 0.55, "Hf": 0.04, "Al": 0.01, "In": 0.35}, "threshold_shift_V": -0.661, "largest_force_left_eV_per_angstrom": 0.072, "dopants": {"Al": {"effective_coordination_number": 4.11, "oxygen_bond_angstrom": 1.772, "share_of_its_oxygens_on_Si": 0.31, "share_of_its_oxygens_on_Hf": 0.69}, "In": {"effective_coordination_number": 4.54, "oxygen_bond_angstrom": 2.11, "share_of_its_oxygens_on_Si": 0.53, "share_of_its_oxygens_on_Hf": 0.59}}, "Si_O_Si_bridges": 40, "oxygens_on_one_Si": 15, "O_O_bonds": 0}, "structure_from_the_learned_potentials": {"cell_angstrom": [10.5, 10.5, 29.0], "elements": "Si O Si Si Si O O O O Si O O Si O O O O O Si O O Si O O Si Si O Si O Si O O O O Si O O Si O Si O O O Si Si O Si Si Si O Si O O O Si O O O O O O O O Si O O O O O Si O O Hf O Hf O O O O O O Hf O O O Hf Hf O Hf O O Hf Hf Hf O O Hf O Hf O O Hf Hf Hf O Hf O O O Hf O O Hf Hf Hf O O O O O O Hf O O Hf O O O O O O O O O O Hf O O Hf Hf O O O O O O Al O O O Al Al O O Al In O O In In O O In O", "tags": "00001001110001000001110011011001110110111000011011000011100110111100100022121212221221212222211121112112212222112212212112211122222111111211111111111111111111111111", "positions_angstrom": [[8.664, 9.329, 6.471], [10.185, 8.838, 6.411], [7.684, 6.596, 6.324], [7.259, 2.282, 8.75], [9.204, 8.639, 11.086], [2.057, 10.131, 6.392], [5.978, 1.662, 7.957], [0.033, 7.697, 10.711], [4.431, 7.597, 12.178], [2.811, 2.365, 9.343], [9.453, 3.037, 5.478], [3.985, 9.291, 7.868], [4.941, 5.082, 6.498], [6.223, 2.111, 12.393], [10.035, 4.465, 7.727], [1.264, 8.725, 8.456], [8.048, 9.364, 7.992], [1.68, 3.224, 8.524], [7.469, 8.053, 8.791], [8.869, 8.934, 12.589], [3.586, 7.321, 9.733], [2.209, 0.346, 11.623], [6.226, 5.941, 5.981], [8.746, 0.332, 5.861], [5.261, 4.417, 9.45], [4.008, 6.467, 11.067], [8.416, 2.32, 7.635], [7.54, 2.096, 11.573], [4.13, 3.263, 9.609], [5.539, 1.998, 6.411], [4.389, 0.881, 6.14], [1.337, 3.502, 12.506], [1.979, 9.611, 10.642], [7.569, 1.44, 10.105], [3.386, 0.126, 7.182], [2.479, 1.698, 10.802], [0.631, 4.881, 10.242], [2.026, 5.938, 6.345], [8.892, 2.712, 12.01], [4.698, 9.214, 12.077], [6.753, 3.725, 9.361], [6.88, 1.986, 5.488], [7.811, 8.13, 5.723], [4.512, 8.522, 9.169], [0.859, 4.606, 8.641], [6.744, 1.859, 15.524], [8.379, 1.714, 15.449], [1.22, 8.806, 6.835], [1.314, 4.95, 11.762], [5.26, 5.479, 10.671], [9.922, 4.499, 6.098], [8.8, 5.603, 5.702], [1.813, 5.718, 7.946], [5.887, 7.891, 8.65], [3.39, 7.918, 15.895], [8.827, 0.788, 14.175], [5.849, 9.786, 13.029], [4.932, 5.23, 8.101], [3.539, 5.602, 5.879], [9.876, 9.905, 10.21], [1.045, 0.544, 12.738], [0.9, 5.006, 5.582], [4.829, 9.512, 10.463], [0.708, 8.966, 9.918], [7.888, 8.069, 10.335], [0.771, 5.94, 12.906], [4.967, 3.49, 6.187], [1.839, 7.519, 6.092], [2.854, 5.457, 11.497], [8.409, 1.913, 6.064], [7.998, 6.759, 7.939], [3.024, 1.074, 8.425], [6.243, 5.347, 21.996], [7.354, 3.598, 21.706], [4.872, 10.462, 19.447], [10.076, 0.095, 21.508], [8.698, 1.108, 16.911], [7.685, 1.848, 23.52], [8.704, 5.527, 19.513], [4.876, 1.845, 23.472], [10.075, 3.59, 21.504], [3.578, 0.095, 23.095], [5.762, 3.61, 17.867], [2.106, 0.094, 21.703], [7.356, 0.1, 21.707], [1.634, 8.819, 18.05], [0.991, 1.844, 21.985], [5.905, 5.338, 19.878], [0.993, 8.845, 21.988], [2.434, 8.846, 23.518], [2.433, 1.847, 23.511], [8.83, 3.595, 23.093], [0.992, 5.344, 21.986], [9.766, 3.726, 19.349], [8.677, 1.803, 19.392], [0.168, 4.088, 17.49], [6.243, 8.849, 21.994], [8.169, 5.78, 16.32], [9.519, 7.546, 19.492], [0.86, 5.048, 19.781], [4.827, 0.098, 21.512], [4.55, 7.118, 19.372], [1.794, 5.292, 17.923], [8.83, 0.097, 23.095], [7.687, 5.346, 23.522], [1.727, 10.379, 14.631], [10.128, 1.846, 23.465], [4.877, 5.346, 23.471], [2.105, 7.095, 21.704], [6.24, 1.848, 21.995], [4.893, 8.352, 15.652], [3.435, 5.333, 19.202], [3.579, 7.094, 23.096], [3.576, 3.595, 23.095], [9.867, 0.145, 19.262], [10.073, 7.094, 21.504], [4.876, 8.844, 23.468], [1.332, 0.341, 18.128], [2.434, 5.345, 23.517], [8.076, 7.498, 17.985], [6.02, 1.836, 19.812], [8.832, 7.095, 23.096], [7.686, 8.851, 23.522], [0.682, 2.06, 19.835], [4.514, 3.561, 19.381], [0.462, 6.948, 17.945], [4.825, 7.095, 21.511], [10.128, 5.343, 23.461], [4.825, 3.595, 21.513], [2.106, 3.597, 21.7], [10.128, 8.84, 23.464], [5.847, 8.735, 19.914], [8.638, 9.239, 19.871], [8.267, 3.702, 17.739], [0.122, 9.166, 14.872], [9.442, 7.552, 16.381], [0.751, 8.82, 19.911], [7.355, 7.098, 21.712], [7.125, 1.957, 18.017], [7.179, 5.476, 18.137], [2.943, 7.132, 17.322], [9.161, 3.144, 15.094], [0.995, 1.607, 15.176], [3.458, 8.98, 19.088], [2.24, 4.839, 15.673], [5.661, 6.868, 17.785], [1.413, 6.002, 14.52], [2.675, 3.205, 17.837], [8.055, 8.711, 15.437], [3.597, 1.287, 14.841], [9.413, 4.509, 16.234], [2.03, 1.794, 18.753], [10.052, 9.134, 17.692], [10.422, 5.983, 15.485], [9.017, 9.526, 14.181], [2.622, 2.872, 15.689], [3.375, 10.172, 12.614], [2.565, 7.323, 14.658], [5.487, 1.038, 14.041], [6.494, 8.669, 16.905], [3.571, 1.611, 19.522], [6.068, 0.068, 17.794], [10.404, 2.364, 13.36], [2.557, 9.358, 16.214]]}, "structure_after_r2SCAN": {"cell_angstrom": [10.5, 10.5, 29.0], "elements": "Si O Si Si Si O O O O Si O O Si O O O O O Si O O Si O O Si Si O Si O Si O O O O Si O O Si O Si O O O Si Si O Si Si Si O Si O O O Si O O O O O O O O Si O O O O O Si O O Hf O Hf O O O O O O Hf O O O Hf Hf O Hf O O Hf Hf Hf O O Hf O Hf O O Hf Hf Hf O Hf O O O Hf O O Hf Hf Hf O O O O O O Hf O O Hf O O O O O O O O O O Hf O O Hf Hf O O O O O O Al O O O Al Al O O Al In O O In In O O In O", "tags": "00001001110001000001110011011001110110111000011011000011100110111100100022121212221221212222211121112112212222112212212112211122222111111211111111111111111111111111", "positions_angstrom": [[8.664, 9.329, 6.471], [10.185, 8.838, 6.411], [7.684, 6.596, 6.324], [7.259, 2.282, 8.75], [9.182, 8.757, 11.02], [2.057, 10.131, 6.392], [5.978, 1.662, 7.957], [0.024, 7.815, 10.733], [4.465, 7.673, 12.172], [2.832, 2.388, 9.318], [9.453, 3.037, 5.478], [3.985, 9.291, 7.868], [4.941, 5.082, 6.498], [6.241, 2.327, 12.358], [10.035, 4.465, 7.727], [1.264, 8.725, 8.456], [8.048, 9.364, 7.992], [1.68, 3.224, 8.524], [7.469, 8.053, 8.791], [8.81, 9.175, 12.476], [3.586, 7.331, 9.74], [2.179, 0.434, 11.574], [6.226, 5.941, 5.981], [8.746, 0.332, 5.861], [5.271, 4.44, 9.457], [4.04, 6.517, 11.086], [8.416, 2.32, 7.635], [7.532, 2.27, 11.497], [4.152, 3.278, 9.588], [5.539, 1.998, 6.411], [4.389, 0.881, 6.14], [1.379, 3.644, 12.554], [1.963, 9.727, 10.566], [7.55, 1.446, 10.11], [3.386, 0.126, 7.182], [2.487, 1.794, 10.792], [0.651, 4.915, 10.227], [2.026, 5.938, 6.345], [8.902, 2.918, 11.828], [4.664, 9.306, 12.062], [6.762, 3.728, 9.382], [6.88, 1.986, 5.488], [7.811, 8.13, 5.723], [4.512, 8.522, 9.169], [0.859, 4.606, 8.641], [6.715, 2.091, 15.426], [8.351, 1.958, 15.346], [1.22, 8.806, 6.835], [1.328, 5.05, 11.734], [5.272, 5.507, 10.675], [9.922, 4.499, 6.098], [8.8, 5.603, 5.702], [1.813, 5.718, 7.946], [5.887, 7.891, 8.65], [3.286, 8.193, 15.701], [8.765, 1.041, 14.051], [5.806, 9.988, 12.951], [4.932, 5.23, 8.101], [3.539, 5.602, 5.879], [9.851, 9.98, 10.088], [0.962, 0.675, 12.61], [0.9, 5.006, 5.582], [4.796, 9.548, 10.438], [0.694, 9.045, 9.889], [7.89, 8.082, 10.325], [0.696, 6.092, 12.761], [4.967, 3.49, 6.187], [1.839, 7.519, 6.092], [2.882, 5.523, 11.532], [8.409, 1.913, 6.064], [7.998, 6.759, 7.939], [3.024, 1.074, 8.425], [6.06, 5.666, 21.73], [7.172, 3.916, 21.44], [4.678, 10.754, 19.191], [9.893, 0.414, 21.242], [8.664, 1.359, 16.816], [7.502, 2.167, 23.254], [8.533, 5.828, 19.251], [4.693, 2.164, 23.206], [9.892, 3.909, 21.238], [3.396, 0.414, 22.829], [5.592, 3.908, 17.617], [1.923, 0.413, 21.437], [7.173, 0.419, 21.44], [1.471, 9.109, 17.84], [0.808, 2.164, 21.719], [5.738, 5.656, 19.616], [0.81, 9.164, 21.722], [2.251, 9.165, 23.252], [2.251, 2.166, 23.245], [8.648, 3.914, 22.827], [0.81, 5.662, 21.72], [9.582, 4.03, 19.11], [8.465, 2.146, 19.205], [0.019, 4.368, 17.266], [6.061, 9.168, 21.728], [8.039, 6.058, 16.081], [9.339, 7.882, 19.244], [0.69, 5.356, 19.535], [4.644, 0.417, 21.246], [4.392, 7.403, 19.12], [1.636, 5.578, 17.7], [8.647, 0.416, 22.829], [7.504, 5.665, 23.256], [1.643, 10.604, 14.51], [9.945, 2.165, 23.198], [4.694, 5.665, 23.204], [1.922, 7.414, 21.438], [6.057, 2.167, 21.729], [4.784, 8.621, 15.415], [3.267, 5.624, 18.972], [3.396, 7.413, 22.83], [3.394, 3.914, 22.829], [9.663, 0.496, 18.927], [9.89, 7.413, 21.238], [4.694, 9.164, 23.202], [1.164, 0.627, 17.842], [2.251, 5.664, 23.25], [7.906, 7.782, 17.74], [5.818, 2.151, 19.55], [8.65, 7.414, 22.83], [7.504, 9.17, 23.255], [0.503, 2.36, 19.544], [4.322, 3.844, 19.12], [0.304, 7.242, 17.712], [4.643, 7.414, 21.245], [9.946, 5.662, 23.195], [4.643, 3.914, 21.246], [1.923, 3.916, 21.433], [9.946, 9.159, 23.198], [5.68, 9.041, 19.635], [8.458, 9.587, 19.576], [8.103, 3.985, 17.481], [0.023, 9.395, 14.742], [9.306, 7.81, 16.162], [0.571, 9.133, 19.659], [7.172, 7.418, 21.445], [6.94, 2.262, 17.806], [7.009, 5.762, 17.885], [2.801, 7.414, 17.109], [9.09, 3.382, 14.931], [0.921, 1.842, 15.029], [3.281, 9.268, 18.871], [2.164, 5.142, 15.479], [5.491, 7.146, 17.522], [1.315, 6.282, 14.364], [2.534, 3.499, 17.587], [7.917, 9.006, 15.246], [3.529, 1.569, 14.652], [9.277, 4.791, 16.021], [1.85, 2.087, 18.467], [9.886, 9.403, 17.454], [10.313, 6.241, 15.29], [8.934, 9.787, 14.047], [2.522, 3.181, 15.409], [3.299, 10.224, 12.584], [2.425, 7.64, 14.466], [5.433, 1.244, 13.96], [6.358, 8.958, 16.709], [3.375, 1.893, 19.263], [5.894, 0.38, 17.542], [10.337, 2.54, 13.24], [2.515, 9.648, 16.054]]}, "run_times": ["melt and quench of 2 cells with the learned potential PET-MAD, 64 runs (164 atoms): 1,983 to 5,738 s each on 4 vCPUs (AMD EPYC, Intel Xeon).", "r²SCAN relaxation, 128 runs (164 atoms): 97 to 1,461 s each on 16 vCPUs (AMD EPYC, Intel Xeon).", "HSE06 single point, 4 runs (164 atoms): 412 to 609 s each on 16 vCPUs (AMD EPYC)."]}